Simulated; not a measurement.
{"formula": "K2AgSb", "space_group": "Cmcm", "property": "point defect", "of": {"defect": "interstitial H"}, "method": {"name": "DD-RSH-CAM supercell at one k-point, with the atoms held where r²SCAN+rVV10 left them after a search in PBEsol, and corrected for its size", "program": "Our DFT code for the hybrid's energies, with VASP 6.6.1 for the search and the defect's orbitals, our DFT code for the band gap and the permittivities, and pydefect 0.10.1 for the correction", "known_error": "Hydrogen's levels were 0.13 eV from measured ones on average in eight semiconductors. Those checks against measurement, and any on this hybrid's levels in the notes, took its energies from VASP, and weren't repeated with our DFT code's, which are used here."}, "notes": ["Charges from +1 to −1 were calculated, in a supercell of 48 atoms whose images lie 10.4 Å apart. There, at one mean-value k-point, away from Γ, VASP relaxed eleven defect structures with PBEsol, and then, with r²SCAN+rVV10, the best at each charge that the defect held. A relaxation stops, often at its first step in the second functional, once it is predicted to gain under 4 meV more in the first or 8 meV in the second, and that gain is counted. One that runs out of steps may have up to 50 meV left. The size correction (after Kumagai and Oba) uses a static permittivity of 7.6 to 12.8 by axis.", "Only its likeliest places were calculated, so a lower one may have been missed. Only the nearest neighbours are listed, so longer bonds may be left out.", "The remaining notes are on the crystal's structure and ground state.", "The gap in r²SCAN+rVV10 is typically 20 to 30% too narrow, by our tests."], "structure": {"cell": {"a": 10.384, "b": 8.283, "c": 6.199}, "sites": [["K", "8g", 0.1719, 0.3526, 0.25], ["Ag", "4a", 0, 0, 0], ["Sb", "4c", 0, 0.7338, 0.25]], "relaxed_in": "r²SCAN+rVV10", "starting_structure": "a measured one from the Crystallography Open Database"}, "values": {"host_band_gap_eV": 2.09, "stable_charges": [1, -1], "transition_levels": [{"charges": "+1/-1", "above_valence_band_eV": 1.28, "below_conduction_band_eV": 0.81}]}, "ground_state": {"method": "r²SCAN+rVV10", "program": "our DFT code", "energy_above_hull_meV_per_atom": 0, "magnetic_order": "none"}, "notes_on_the_results": {"notes": ["VASP then ran DD-RSH-CAM on four of the defect's structures and on the perfect cell, with the atoms held. Those are the states that were stable in r²SCAN or might become so, and the hybrid hasn't tested any other charge. The valence-band top is the perfect cell's highest level, moved by r²SCAN's step from its k-point to the true top, and the gap of 2.1 eV is DD-RSH-CAM's by our DFT code. These values leave out spin–orbit coupling, which narrows the ground state's gap by 0.03 eV. DD-RSH-CAM's share of exact exchange falls from 100% at short range to 15% at long range, which is the inverse of the crystal's electronic permittivity, and is half way between at 0.4 Å. Our DFT code then ran each of VASP's DD-RSH-CAM supercells again, with its own PAW files, starting from VASP's spins, and sought no other spin. The hybrid's energies and forces, the potentials for its size corrections and the perfect cell's levels are all our DFT code's. VASP's runs give only the shapes and heights of the defect's orbitals, which decide whether a state counts, and the atoms' shares of the spin.", "As the Fermi level rises through the gap, the defect's charge goes from +1 to −1. (+1/−1) lies 1.28 eV above the valence-band top and 0.81 eV below the conduction-band bottom. It takes more than one electron at once (negative U), and there the charge 0 lies 0.34 eV higher.", "Counting from the valence-band top, the study from r²SCAN+rVV10's energies, in HSE06's gap of 1.7 eV, has (+1/−1) at 0.98 eV. That puts (+1/−1) 0.72 eV below HSE06's conduction-band bottom.", "At a charge of +1, it has 1 Sb at 1.76 Å. At a charge of −1, it has 1 Ag at 1.83 Å and 3 K at 2.43 to 2.54 Å.", "The remaining notes are on the crystal's structure and ground state.", "The crystal's relaxation began in space group C222_1 with 8 atoms in the primitive cell, and ended within 0.03 Å of the higher symmetry of space group Cmcm."]}, "run_times": {"this_property": ["Our DFT code, r²SCAN DFPT permittivity and Born charges with their ground state (8 atoms, 72 k-points, 480-point k-mesh for the density and further k-points of its own for the field's response): 76 s on 16 vCPUs (AMD EPYC).", "Our DFT code, RPA@r²SCAN dielectric matrix at one q-point with its ground state (8 atoms, 2 k-points, 1,112 empty bands, 150 eV screening cutoff): 23 s on 16 vCPUs (AMD EPYC).", "Our DFT code, DD-RSH-CAM single point (8 atoms, 64 k-points): 94 s on 16 vCPUs (AMD EPYC).", "Our DFT code, DD-RSH-CAM's screened stand-in single point with band energies (8 atoms, 64 k-points, bands at 2 k-points): 1.7 min on 16 vCPUs (AMD EPYC).", "Our DFT code, r²SCAN single point, 2 runs (8 atoms): 9 s (36 k-points) and 12 s (144 k-points) on 4 vCPUs (AMD EPYC).", "Our DFT code, r²SCAN single point with band energies, 2 runs (8 atoms, 36 k-points): 9 s (bands at 32 k-points) and 15 s (bands at 67 k-points) on 4 vCPUs (AMD EPYC).", "Our DFT code, HSE06 single point with band energies (8 atoms, 64 k-points, bands at 2 k-points): 79 s on 16 vCPUs (AMD EPYC).", "Our DFT code, r²SCAN single point with band energies (8 atoms, 105 k-points, bands at 4 k-points): 13 s on 4 vCPUs (AMD EPYC).", "Our DFT code, r²SCAN DFPT Γ-point phonons, permittivity and Born charges with their ground state (8 atoms, 72 k-points, 252-point k-mesh for the density and further k-points of its own for the field's response): 79 s on 16 vCPUs (AMD EPYC).", "pydefect, finite-size charge corrections, 19 runs: 2 to 4 s each on 4 vCPUs (AMD EPYC), summing to 51 s.", "Our DFT code, DD-RSH-CAM single point of a supercell, 5 runs (1 k-point): from 5.1 min (49 atoms) to 12 min (49 atoms, spin-polarised) on 4 vCPUs (Intel Xeon), summing to 35 min.", "Its runs, timed or not, include those on the perfect crystal, and the semilocal search for the defect's structures."]}}